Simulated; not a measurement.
{"material": "amorphous La₂O₃", "defect": "La vacancy", "method": "These results are calculated by density functional theory, in the hybrid HSE06 unless a key names another functional. The film is modelled by 6 periodic cells, with no surface, which were chosen from 9 for a low energy and a wide gap. First the learned potential PET-MAD-S 1.6 quenched them from the melt at about 400 K/ps, with springs to keep hot anions from pairing. r²SCAN then aged each by keeping whichever of over 100 local disturbances lowered it, and r²SCAN+rVV10 relaxed it to zero stress. Plain r²SCAN then relaxed its atoms once more. Each site is a random La atom of a cell. The film only relaxes about the defect, and isn't melted or annealed with it. The search can move the defect by a bond or more, and to another place at each charge. Our plane-wave PAW DFT code relaxed each charge at fixed volume and spin, first in r²SCAN (500 eV) from distorted starts and from the neighbouring charges' structures, and then in HSE06 (450 eV) from the best of those, at Γ. Spin–orbit coupling and zero-point motion are left out. Charged cells have Kumagai and Oba's correction, and vertical levels that of Gake et al., both in our own code, with the film's dielectric constants from perturbation theory in r²SCAN, at Γ in one to three of its cells.", "known_error": "In our tests, mostly on vacancies, H and main-group guests in oxides and nitrides, a site's thermodynamic level in HSE06 moved by 0.05 eV in VASP at the same structures (root mean square), by 0.2 in a cell four times as large, and by 0.2 with 60% more starts, which moved a mean of six sites by 0.1. Most hardly moved, and a few by 1 eV or more. Those starts moved HSE06's vertical levels by 0.4 eV, and formation energies in both HSE06 and r²SCAN by 0.2, apart from two sites in Si₃N₄. Where we compared them, HSE06's gaps of such cells lay from about 1.5 eV under measured ones (SiO₂ and AlN) to about 1 over (Nb₂O₅), so whether a level near an edge is in a real film's gap isn't settled.", "check_against_measurements": "In HSE06, eleven vertical levels in amorphous oxides were 0.9 eV from measured absorption, photoemission and detrapping energies (root mean square), which misses our bar of 0.6, though an absorption also has the attraction that these leave out. The error in a change was 1.2 eV, against 2.1 for predicting none. HSE06's thermodynamic levels in two silicate glasses failed against redox potentials in melts: under 80% of pairs were in order, and changes were worse than predicting none. A melt compensates each charge and these cells don't, and the errors follow the defect's charge, by about 1 eV for each unit.", "definitions": "A level is the Fermi level at which two relaxed charges are equal in energy, whatever barrier lies between them. A vertical level keeps the atoms of its first charge, and has no attraction between electron and hole. Each method's edges are its own highest filled and lowest empty levels of the same cell with nothing added. They can be tail states, and they and the film's own traps can lie on the miscoordinated atoms that a fast quench leaves. U is the level at which a charge gains an electron less that at which it loses one. It is given only at sites where every carrier is on or beside the defect, so its mean needn't be the difference of the mean levels. A carrier counts as spread if under about half of it lies in a sphere of 15 atoms' volume. So small a cell can't hold a shallow, hydrogen-like state. A state with no unpaired electron is spin-restricted. Each method has its own state of each charge, which is the lowest that it found, except that one with a spread carrier has to be 0.7 eV lower to count, and one with a carrier trapped elsewhere 0.5 eV. Charges that weren't tried can be lower, as the film itself can trap further carriers. A bond is any contact within 0.45 Å of the covalent radii's sum that no third atom bridges at over 80°. Formation energies have the Fermi level at the method's own valence edge, and exchange atoms with double hcp La. They leave out what the glass itself gained, where undoing the defect shows a gain. An atom's spin or share is that in its Voronoi cell.", "charges_tried": ["−1", "−2", "−3"], "site": "5 of 6", "place_angstrom": [8.09, 5.39, 10.48], "bonds_of_the_La_that_was_there_in_r2scan": "O at 2.27, O at 2.36, O at 2.40, O at 2.45, O at 2.59, O at 2.64 Å", "the_host_cells_atoms_by_number_of_bonds_in_r2scan": {"La": {"5": 8, "6": 17, "7": 15, "8": 2}, "O": {"3": 3, "4": 47, "5": 12, "6": 1}}, "structure_before_relaxing_made_from_the_r2scan_host": {"lattice_angstrom": [[12.421, 0.421, 0.186], [0.425, 12.312, 0.241], [0.185, 0.238, 12.143]], "positions_angstrom": {"La1": [4.16, 7.69, 5.84], "La2": [9.65, 11.9, 9.86], "La3": [10.95, 7.91, 4.19], "La4": [7.41, 8.99, 4.88], "La5": [1.46, 9.87, 4.12], "La6": [0.98, 8.54, 7.6], "La7": [1.62, 6.64, 2.17], "La8": [3.49, 9.17, 10.96], "La9": [10.35, 8.55, 9.67], "La10": [2.48, 11.75, 0.96], "La11": [3.89, 10.97, 7.68], "La12": [0.43, 1.17, 6.45], "La13": [2.88, 1.97, 9.9], "La14": [11.09, 0.85, 3.43], "La15": [5.96, 11.67, 10.76], "La16": [8.38, 11.49, 2.75], "La17": [4.83, 6.02, 12.04], "La18": [8.47, 5.75, 6.68], "La19": [6.52, 2.39, 9.13], "La20": [6.88, 8.6, 8.55], "La21": [10.77, 6.17, 0.32], "La22": [4.8, 8.68, 2.32], "La23": [4.47, 5.54, 8.35], "La24": [11.04, 4.44, 4.1], "La25": [4.81, 12.5, 3.65], "La26": [1.34, 4.95, 6.2], "La27": [11.62, 10.38, 1.04], "La28": [1.58, 5.58, 10.2], "La29": [1.01, 11.6, 9.94], "La30": [7.2, 2.44, 3.92], "La31": [7.65, 8.65, 12.23], "La32": [7.83, 6.08, 2.73], "La33": [10.48, 10.85, 6.29], "La34": [9.29, 2.31, 6.63], "La35": [1.57, 3.12, 1.08], "La36": [11.13, 4.41, 8.86], "La37": [4.08, 2.4, 6.28], "La38": [5.24, 2.47, 0.69], "La39": [7.07, 12.0, 6.69], "La40": [11.02, 2.14, 12.18], "La41": [4.62, 4.96, 3.65], "O42": [3.0, 7.71, 3.79], "O43": [6.21, 4.19, 10.94], "O44": [0.93, 1.55, 11.61], "O45": [8.65, 6.51, 12.48], "O46": [6.22, 6.57, 7.38], "O47": [10.91, 5.13, 6.61], "O48": [0.17, 11.58, 5.33], "O49": [8.94, 6.93, 8.77], "O50": [10.26, 6.12, 2.58], "O51": [5.58, 9.43, 6.55], "O52": [8.47, 3.92, 8.38], "O53": [4.4, 3.28, 8.46], "O54": [2.92, 3.92, 11.28], "O55": [3.86, 4.99, 5.91], "O56": [12.84, 6.0, 4.26], "O57": [6.54, 7.21, 10.6], "O58": [2.16, 9.82, 9.03], "O59": [6.74, 2.1, 6.32], "O60": [6.37, 0.97, 2.03], "O61": [1.81, 2.81, 5.64], "O62": [5.86, 7.16, 4.21], "O63": [1.36, 10.24, 11.85], "O64": [5.23, 9.75, 0.22], "O65": [5.13, 9.86, 9.39], "O66": [8.86, 0.67, 4.42], "O67": [4.46, 12.48, 5.9], "O68": [12.52, 8.84, 2.68], "O69": [11.47, 10.37, 8.65], "O70": [3.43, 11.86, 10.85], "O71": [0.65, 5.27, 0.39], "O72": [5.96, 6.87, 1.39], "O73": [3.56, 6.82, 10.21], "O74": [2.58, 9.47, 6.21], "O75": [9.76, 10.01, 4.17], "O76": [1.96, 0.55, 8.1], "O77": [4.83, 2.62, 4.08], "O78": [1.05, 4.01, 8.54], "O79": [11.15, 2.11, 8.19], "O80": [6.52, 4.14, 2.39], "O81": [6.75, 11.35, 4.43], "O82": [8.04, 13.15, 10.68], "O83": [10.39, 4.28, 11.19], "O84": [0.61, 11.32, 2.32], "O85": [4.95, 1.61, 10.93], "O86": [12.11, 9.07, 5.85], "O87": [11.63, 2.87, 2.13], "O88": [8.2, 9.97, 10.22], "O89": [8.64, 4.17, 4.69], "O90": [7.45, 9.22, 2.36], "O91": [10.29, 12.47, 1.75], "O92": [10.29, 8.6, -0.15], "O93": [3.28, 4.7, 1.86], "O94": [2.38, 6.64, 7.57], "O95": [11.16, 2.42, 5.19], "O96": [3.21, 1.4, 1.52], "O97": [11.44, 12.35, 11.29], "O98": [5.79, 12.6, 8.54], "O99": [9.22, 12.53, 7.67], "O100": [3.27, 7.61, 0.82], "O101": [3.46, 10.71, 2.91], "O102": [8.82, 7.14, 4.86], "O103": [11.84, 6.82, 9.96], "O104": [8.43, 9.8, 6.94]}}, "gap_in_hse06_ev": 4.7, "gap_in_r2scan_ev": 3.69, "levels": [{"charges": "−1/−2", "above_valence_edge_in_hse06_ev": 2.23, "below_conduction_edge_in_hse06_ev": 2.47, "above_valence_edge_in_r2scan_ev": 1.24}, {"charges": "−2/−3", "above_valence_edge_in_hse06_ev": 0.9, "below_conduction_edge_in_hse06_ev": 3.8, "above_valence_edge_in_r2scan_ev": 0.41}, {"charges": "−1/−3", "above_valence_edge_in_hse06_ev": 1.56, "below_conduction_edge_in_hse06_ev": 3.13, "above_valence_edge_in_r2scan_ev": 0.83}], "vertical_levels": [{"from_charge": "−2", "to_charge": "−3", "above_valence_edge_in_hse06_ev": 3.04, "below_conduction_edge_in_hse06_ev": 1.66}], "u_by_charge_in_hse06_ev": {"−2": -1.33}, "gained_by_the_glass_itself_in_hse06_ev": 0.14, "states_in_hse06": [{"charge": "−1", "unpaired_electrons": 0, "carriers": "on or beside the defect", "lowest_of_the_charges_tried_at_fermi_levels": "below 1.56 eV", "formation_energy_in_r2scan_ev": 10.87, "correction_included_in_hse06_ev": 0.31, "new_bonds_between_anions": ["O45–O57 at 1.45 Å"], "other_minima": [{"uncorrected_energy_over_this_in_hse06_ev": 0.18, "unpaired_electrons": 0}], "unpaired_electrons_tried_in_either_method": [0, 2], "starts": {"HSE06": 2, "r²SCAN": 26}, "largest_force_ev_per_angstrom": 0.008, "relaxed_positions_of_atoms_that_moved_over_0.15_angstrom": {"La2": [9.76, 11.94, 9.71], "La4": [7.39, 9.17, 4.85], "La9": [10.26, 8.43, 9.77], "La12": [0.56, 1.12, 6.39], "La15": [5.96, 11.75, 10.59], "La16": [8.36, 11.71, 2.85], "La17": [5.36, 6.15, 11.96], "La19": [6.71, 2.88, 9.5], "La20": [6.95, 8.66, 8.4], "La21": [10.58, 5.91, 0.19], "La23": [4.37, 5.61, 8.22], "La25": [4.69, 12.5, 3.77], "La26": [1.1, 4.95, 6.32], "La30": [7.1, 2.49, 4.03], "La31": [7.87, 9.0, 12.33], "La32": [7.67, 6.06, 3.06], "La36": [11.04, 4.27, 8.99], "La37": [4.09, 2.22, 6.5], "La38": [5.07, 2.51, 0.83], "La39": [7.2, 12.13, 6.89], "La40": [11.09, 1.98, 12.22], "La41": [4.27, 4.74, 3.76], "O43": [6.25, 4.14, 11.36], "O44": [0.96, 1.37, 11.62], "O45": [8.5, 7.03, 11.13], "O49": [9.04, 7.46, 8.2], "O50": [9.96, 6.04, 2.43], "O52": [8.65, 3.87, 8.26], "O53": [4.53, 3.37, 8.56], "O54": [2.7, 3.84, 11.24], "O55": [3.73, 5.23, 5.96], "O56": [12.72, 5.99, 4.14], "O57": [7.15, 7.3, 10.65], "O60": [6.32, 1.1, 2.12], "O61": [1.88, 2.92, 5.9], "O62": [5.83, 7.33, 4.11], "O64": [5.31, 9.75, 0.08], "O66": [8.9, 0.9, 4.27], "O67": [3.69, 12.54, 5.81], "O69": [11.39, 10.23, 8.62], "O71": [0.44, 5.3, 0.39], "O72": [6.47, 7.07, 1.29], "O73": [3.91, 6.79, 10.2], "O77": [4.7, 2.54, 4.28], "O78": [0.96, 4.06, 8.65], "O80": [6.23, 4.26, 2.6], "O81": [6.73, 11.67, 4.67], "O82": [7.98, 13.17, 10.23], "O83": [10.63, 4.02, 11.33], "O88": [8.29, 10.12, 10.17], "O90": [7.27, 9.64, 2.43], "O92": [10.2, 8.61, 0.07], "O93": [3.06, 4.58, 1.92], "O94": [2.1, 6.59, 7.82], "O95": [11.32, 2.46, 5.13], "O96": [3.08, 1.37, 1.64], "O98": [5.42, 12.66, 8.34], "O99": [9.46, 12.51, 7.5], "O100": [3.47, 7.49, 0.78], "O103": [11.71, 6.66, 10.11], "O104": [8.3, 10.02, 6.86]}}, {"charge": "−2", "unpaired_electrons": 1, "carriers": "on or beside the defect", "formation_energy_in_r2scan_ev": 12.11, "correction_included_in_hse06_ev": 0.73, "atoms_with_most_spin": [{"atom": "O45", "spin": 0.59, "from_where_the_vacancy_was_made_angstrom": 2.5, "bonds": "La at 2.38, La at 2.42, La at 2.47 Å"}, {"atom": "O72", "spin": 0.37, "from_where_the_vacancy_was_made_angstrom": 3.9, "bonds": "La at 2.31, La at 2.40, La at 2.42, La at 2.43 Å"}], "other_minima": [{"uncorrected_energy_over_this_in_hse06_ev": -0.26, "unpaired_electrons": 1, "carriers": "some trapped elsewhere in the film"}, {"uncorrected_energy_over_this_in_hse06_ev": 0.05, "unpaired_electrons": 1}], "unpaired_electrons_tried_in_either_method": [1], "starts": {"HSE06": 3, "r²SCAN": 15}, "largest_force_ev_per_angstrom": 0.019, "relaxed_positions_of_atoms_that_moved_over_0.15_angstrom": {"La2": [9.73, 11.98, 9.72], "La8": [3.65, 9.08, 10.9], "La10": [2.66, 11.62, 0.94], "La16": [8.39, 11.66, 2.76], "La17": [5.38, 6.19, 11.86], "La18": [8.49, 5.84, 6.8], "La19": [6.64, 2.78, 9.47], "La21": [10.58, 5.92, 0.28], "La23": [4.35, 5.61, 8.24], "La26": [1.19, 4.93, 6.28], "La29": [1.13, 11.55, 10.03], "La31": [7.9, 8.83, 12.28], "La32": [7.82, 6.05, 2.97], "La36": [10.98, 4.37, 8.97], "La38": [5.06, 2.59, 0.82], "La39": [7.03, 12.08, 6.81], "La40": [11.11, 1.97, 12.18], "La41": [4.44, 4.91, 3.69], "O43": [6.2, 4.14, 11.22], "O44": [0.94, 1.32, 11.62], "O45": [8.39, 6.54, 12.69], "O49": [8.97, 7.29, 8.5], "O52": [8.56, 3.9, 8.2], "O53": [4.48, 3.38, 8.54], "O54": [2.65, 3.76, 11.26], "O57": [6.35, 7.87, 10.75], "O61": [1.82, 2.81, 5.83], "O63": [1.48, 10.12, 11.88], "O64": [4.8, 10.12, 0.32], "O65": [5.17, 10.02, 9.34], "O66": [8.91, 0.85, 4.2], "O71": [0.48, 5.27, 0.43], "O72": [6.32, 7.06, 1.39], "O80": [6.35, 4.26, 2.53], "O81": [6.81, 11.53, 4.55], "O82": [8.04, 13.19, 10.5], "O83": [10.69, 4.04, 11.3], "O88": [8.4, 10.05, 10.18], "O90": [7.32, 9.59, 2.28], "O91": [10.39, 12.31, 1.73], "O92": [10.18, 8.44, -0.05], "O93": [3.12, 4.54, 1.93], "O97": [11.47, 12.18, 11.25], "O98": [5.56, 12.76, 8.54], "O99": [9.3, 12.52, 7.51], "O100": [3.49, 7.49, 0.82], "O103": [11.7, 6.66, 10.12], "O104": [8.33, 9.96, 6.85]}}, {"charge": "−3", "unpaired_electrons": 0, "lowest_of_the_charges_tried_at_fermi_levels": "above 1.56 eV", "formation_energy_in_r2scan_ev": 12.52, "correction_included_in_hse06_ev": 1.22, "other_minima": [{"uncorrected_energy_over_this_in_hse06_ev": 0.35, "unpaired_electrons": 0}], "unpaired_electrons_tried_in_either_method": [0], "starts": {"HSE06": 2, "r²SCAN": 11}, "largest_force_ev_per_angstrom": 0.013, "relaxed_positions_of_atoms_that_moved_over_0.15_angstrom": {"La2": [9.72, 11.64, 9.97], "La8": [3.61, 9.07, 10.85], "La9": [10.3, 8.22, 9.9], "La10": [2.71, 11.61, 0.92], "La12": [0.66, 1.09, 6.28], "La15": [5.94, 11.74, 10.57], "La17": [5.32, 6.15, 11.86], "La18": [8.52, 5.77, 6.83], "La19": [6.81, 2.82, 9.51], "La21": [10.61, 5.49, 0.31], "La23": [4.36, 5.57, 8.21], "La26": [1.19, 4.96, 6.24], "La28": [1.61, 5.5, 10.39], "La29": [1.21, 11.67, 9.97], "La31": [7.8, 8.88, 12.2], "La32": [7.71, 6.06, 3.01], "La33": [10.49, 10.69, 6.34], "La34": [9.47, 2.23, 6.63], "La35": [1.55, 2.98, 1.17], "La36": [11.17, 4.24, 8.91], "La37": [4.13, 2.27, 6.47], "La39": [7.25, 12.08, 6.95], "La40": [11.18, 1.93, 12.23], "La41": [4.45, 4.79, 3.77], "O43": [6.39, 4.14, 11.33], "O44": [1.06, 1.43, 11.65], "O45": [9.28, 7.19, 11.74], "O47": [11.09, 5.16, 6.64], "O49": [8.94, 7.33, 8.39], "O50": [10.02, 6.01, 2.54], "O51": [5.46, 9.38, 6.45], "O52": [8.76, 3.83, 8.22], "O53": [4.62, 3.36, 8.57], "O54": [2.9, 3.81, 11.41], "O57": [6.26, 7.76, 10.69], "O61": [1.89, 2.91, 5.77], "O63": [1.52, 10.19, 11.84], "O64": [4.88, 10.03, 0.23], "O65": [5.05, 9.96, 9.26], "O66": [8.96, 0.78, 4.34], "O67": [3.69, 12.59, 5.76], "O69": [11.33, 10.06, 8.6], "O70": [3.46, 11.99, 10.77], "O71": [0.53, 5.15, 0.47], "O72": [6.39, 7.0, 1.31], "O77": [4.82, 2.53, 4.28], "O78": [1.16, 4.09, 8.65], "O79": [11.39, 2.11, 8.04], "O80": [6.38, 4.18, 2.58], "O81": [6.77, 11.6, 4.7], "O82": [8.05, 13.13, 10.34], "O83": [10.59, 3.82, 11.18], "O88": [7.88, 10.16, 10.09], "O90": [7.23, 9.56, 2.4], "O92": [9.94, 9.64, -0.37], "O93": [3.02, 4.56, 2.11], "O94": [2.3, 6.72, 7.41], "O95": [11.34, 2.43, 5.12], "O96": [3.22, 1.3, 1.64], "O97": [11.58, 12.34, 11.21], "O98": [5.46, 12.68, 8.31], "O99": [9.48, 12.42, 7.66], "O100": [3.44, 7.43, 0.78], "O103": [11.78, 6.52, 10.22], "O104": [8.29, 9.94, 6.84]}}]}